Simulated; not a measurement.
{"formula": "Zr4GeC2Sb", "space_group": "P-6m2", "property": "optical response and colour of a metal", "method": {"name": "r²SCAN", "program": "dft", "known_error": "In our tests on 21 metals, its reflectance near 633 nm missed the measured one by 4 percentage points in the median, but by 19 to 28 in copper, TiN and AuAl₂, and in an earlier test by 38 in VN."}, "notes": ["The spectrum is that of independent particles, without local fields or spin–orbit coupling. The free electrons' damping isn't calculated, but taken as 0.1 eV. The transitions between bands are smeared by 0.1 eV, and their lifetimes, which would smooth peaks and dips, are left out.", "A reflectance is a flat surface's at normal incidence, and the colour is that of its mirror reflection in daylight. They and ε are means over polarisations. The film is free-standing and has that mean ε, and the sunlight is AM1.5G. The sphere is far smaller than the wavelength, and a value for a range is a mean over photon energy.", "The lowest plasmon is taken as the first energy at which ε₁ rises through zero with an ε₂ under 2, or under 5 if that zero is sharp. The strongest peak of energy loss can lie far higher. Over 8 eV ε₁ often grazes zero, so the plasmon can be many eV wide, and another zero could have counted. Its energy hasn't been tested against measurement."], "structure": {"cell": {"a": 3.395, "c": 13.836}, "sites": [["Zr", "2g", 0, 0, 0.3344], ["Zr", "2h", "1/3", "2/3", 0.1534], ["Ge", "1a", 0, 0, 0], ["C", "2i", "2/3", "1/3", 0.2439], ["Sb", "1d", "1/3", "2/3", 0.5]], "relaxed_in": "r²SCAN", "starting_structure": "a calculated one from the Open Quantum Materials Database"}, "values": {"unscreened_plasma_energy_of_free_electrons_eV": 4.51, "least_unscreened_plasma_energy_over_polarisations_eV": 2.9, "polarisation_of_plasmon_and_onset": "across c", "lowest_plasmon_eV": 18.33, "interband_onset_eV": null, "reflectance_percent": {"450 nm": 47, "550 nm": 48, "633 nm": 51, "650 nm": 52}, "permittivity_at_633_nm": {"ε1": -0.27, "ε2": 16}, "interband_ε2": {"0.5 eV": 58, "0.75 eV": 38, "1 eV": 30, "1.25 eV": 24, "1.5 eV": 21, "2 eV": 15, "3 eV": 13, "5 eV": 9.0}, "plasmonic_quality_−ε1/ε2_at_633_nm": 0.02, "colour_CIELAB": {"L*": 75, "a*": 1, "b*": 1, "C*": 2}, "sunlight_absorbed_by_an_opaque_piece_percent": 44, "daylight_through_a_10_nm_film_percent": 29, "width_of_hyperbolic_range_eV": 0.0, "absorption_of_a_small_sphere_in_water_um2_per_um3": {"400 to 700 nm": 15, "700 to 1350 nm": 6.1}, "mean_interband_ε2_from_800_to_2500_nm": 32}, "ground_state": {"method": "r²SCAN", "program": "dft", "energy_above_hull_meV_per_atom": 41, "magnetic_order": "none"}, "notes_on_the_results": {"notes": ["The free electrons' plasma energy is 4.51 eV (5.1 across c and 2.9 along c). The plasmon is given for light polarised across c, where the crystal conducts best. That polarisation's ε₁ first rises through zero at 2.28 eV, but with an ε₂ of 16 that is too damped to count as a plasmon. The lowest zero that is sharp, or has little loss, is the plasmon at 18.33 eV.", "For light polarised across c, the ε₂ of the transitions between bands is already over 1 at 0.3 eV, the lowest energy that is looked at, so no onset is given. A clear window, in which it stays under 1 just above the plasmon, is looked for only where the plasmon lies under 5 eV.", "At 633 nm, by axis, ε is −4.1 + 17i across c and 7.4 + 14i along c. Depending on the polarisation, it reflects 56% across c and 42% along c, a contrast of 14 points.", "The absorption of a small sphere of it in water has no strong, clear peak between 0.5 and 5 eV, but rises to 51 μm² per μm³ by 5 eV. The sphere's plasmon needs ε₁ near −3.5 and a small ε₂.", "From 3.87 eV to 5.97 eV, ε₁ is negative for one polarisation and positive for another, and that is the widest of several such stretches. But to count as hyperbolic it has to be larger in size than ε₂ in both, and no such range is 0.05 eV wide. Within that stretch it comes nearest at 5.66 eV, where ε is −1.8 + 8.0i across c and 2.7 + 12i along c."]}, "run_times": {"this_property": ["r²SCAN single point with independent-particle optics (8 atoms, 676 k-points, 106 bands, k·p interpolation between the k-points): 81 s on 4 vCPUs (AMD EPYC)."]}}